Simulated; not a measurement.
{"formula": "TaTe2", "space_group": "R3m", "property": "refractive index and optical absorption", "method": {"name": "r²SCAN+rVV10 by independent particles, moved to HSE06's gap, without excitons, local fields, phonons or spin–orbit coupling", "program": "dft"}, "notes": ["The remaining notes are on the crystal's structure and ground state.", "r²SCAN+rVV10 can choose the wrong magnetic order, or give one to a crystal that really has none."], "caution": "Some of these results are doubtful; see the notes after them.", "structure": {"cell": {"a": 3.687, "c": 21.076}, "sites": [["Ta", "3a", 0, 0, 0], ["Te", "3a", 0, 0, 0.2473], ["Te", "3a", 0, 0, 0.4197]], "relaxed_in": "r²SCAN+rVV10", "starting_structure": "a calculated one from the Alexandria database"}, "values": {"refractive_index_at_589_nm": null, "onset_of_direct_absorption_at_1_per_μm_eV": null}, "ground_state": {"method": "r²SCAN+rVV10", "program": "dft", "energy_above_hull_meV_per_atom": 21, "magnetic_order": "antiferromagnetic"}, "notes_on_the_results": {"notes": ["The unshifted direct gap is under 0.15 eV. The dipoles grow as one over that gap, and a shift doesn't shrink them, so the absorption near the edge can be far too high. So none of the figures in these notes is given as a value.", "Optical spectrum by independent particles, in the DFT code with r²SCAN+rVV10, without excitons, local fields, phonons or spin–orbit coupling. Every transition is moved up by 0.28 eV, which makes the least direct gap 0.36 eV, as in HSE06. The band gap in HSE06 is 0.32 eV, and without phonons nothing is absorbed between the two.", "The transition across r²SCAN+rVV10's least direct gap is weak: its Kane energy 2|p|²/m is 0.54 eV, as a mean over polarisations (0.00 across c and 1.6 along c). The first one at that point whose mean Kane energy is 1 eV or more lies 0.32 eV higher.", "Averaged over polarisations, absorption reaches 1 per μm (10⁴ cm⁻¹) at 0.36 eV, which is 0.04 eV above the band gap of 0.32 eV, and 10 per μm at 0.59 eV. At 589 nm (2.10 eV) it is 9.6 per μm.", "Some polarisation reaches 1 per μm at 0.36 eV, and at 0.51 eV all of them do, a spread of 0.14 eV. By axis, it is first reached at 0.49 eV across c and 0.36 eV along c.", "Up to 7 eV, the mean ε₂ has peaks of 45 at 0.7 eV and 18 at 4.1 eV.", "With the ions held, the mean permittivity is 31.06 in the static limit, for a long-wave index of 5.57 and a birefringence of 0.530. At 589 nm the mean refractive index is 3.21 (3.30 across c and 3.04 along c), with a birefringence of 0.310. That photon's energy lies above the direct gap, so the index there is the real part of a complex one, and can change fast with the wavelength. The mean index rises by 0.5711 from 656 to 486 nm, for an Abbe number of 3.9, which doesn't count, since the crystal absorbs at or near those wavelengths.", "Sunlight (AM1.5G) offers 68.6 mA/cm² above the band gap of 0.32 eV, of which a film 500 nm thick on a mirror, with no reflection at its front, absorbs 67.4. With only the radiative loss of a perfect absorber with that gap, the film's efficiency would be 6.0%.", "The shift exceeds the gap that it corrects, so the strength of the absorption near the edge is uncertain. In a magnet one shift for all transitions is crude, and those within an ion's own shell, which colour many such crystals, are missing. Its magnetic order, with its orbitals, has less symmetry than the given structure, and so adds to any difference between polarisations. Domains, or warmth, would average that part out. Local fields would lower the index and the absorption most for light polarised perpendicular to its layers. If p, d or f levels of Te form a band edge, spin–orbit coupling mixes them, which can brighten a weak or forbidden transition, though not one that parity forbids, and can shrink the spread between polarisations.", "The order of its spins splits polarisations that the given structure makes alike, so the spread of the onsets is unsure, and the birefringence may owe something to that order.", "HSE06 can hold up moments and open a false gap in a compound of a 4d or 5d metal that is really a metal, as many ruthenates and molybdates are.", "The remaining notes are on the crystal's structure and ground state.", "The crystal lies 21 meV per atom above another structure of this formula, one from the Materials Project in space group C2/m.", "In its magnetic order, a distortion strains the crystal by up to 0.3% and shifts atoms by up to 0.01 Å, which is averaged out in the structure that is given.", "Calculated moments can open a gap as narrow as this crystal's in one that is really a metal, as r²SCAN's do in TaSe₂, though a real gap may also be wider.", "The moments vanish in a run with spin–orbit coupling, so the magnetic order that is given may exist only without it."], "on_the_method": {"known_error": "Our tests don't cover a spectrum that fails its checks."}}, "run_times": {"this_property": ["HSE06 single point with band energies, 3 runs (12 atoms, 24 k-points, spin-polarised): from 2.4 min (bands at 14 k-points) to 3.2 min (bands at 15 k-points) on 16 vCPUs (AMD EPYC), summing to 8.0 min.", "PBEsol+U single point (12 atoms, 10 k-points, spin-polarised): 8 s on 4 vCPUs (AMD EPYC).", "HSE06 single point (12 atoms, 24 k-points, spin-polarised): 3.4 min on 16 vCPUs (AMD EPYC).", "r²SCAN+rVV10 single point with independent-particle optics, 2 runs (12 atoms, 784 k-points, spin-polarised): 3.2 min (1 k-point for the optics, 36 empty bands) and 2.3 h (80 empty bands) on 16 vCPUs (AMD EPYC).", "Together these used 41 vCPU-hours."]}}